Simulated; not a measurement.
{"material": "amorphous SiO₂/largely crystalline HfO₂ with an oxide layer of 75% Al and 25% Li", "family": "dipole layers between amorphous silica and largely crystalline hafnia", "design": {"dopant": "Al", "codopant": "Li", "share": 25}, "added_cations_1e14_per_cm2": {"Al": 5.44, "Li": 1.81}, "method": "Learned potentials made this structure. NEP89 quenched the two films, and PET-MAD relaxed them, and then, with every mass set to 25 u, melted the middle of the stack at 5000 K, held it at 3200 K for 4.5 ps, cooled it to 1400 K in 9 ps and then to 100 K, and relaxed it. r²SCAN at 500 eV (PAW, Γ point, dipole correction) then relaxed it for up to 12 steps, towards 0.12 eV/Å. Atoms tagged 0 stayed where the potentials put them, and those tagged 2 moved as one body. The undoped stacks' and crystalline oxides' values were calculated beforehand in the DFT code, with the same PAW files. A threshold shift is the vacuum step of a blank, which is the same stack with a layer of HfO₂, less this stack's.", "check_against_measurements": "This method missed its check: for six elements, differences between mean shifts were 0.32 V off, where 0.25 was allowed and predicting no change gives 0.44. That supports a large change's direction, and not its size. The other quantities are unchecked. Measured with Al alone, in other stacks: +40 mV for each 10¹⁴/cm² (Suarez-Segovia et al., IEEE Electron Device Letters), and +0.12 V for 0.56 nm of its oxide (Zheng et al., IEEE Transactions on Electron Devices, 2022). No measured shift was compared for Li.", "limits": "There is no silicon channel, gate metal or fixed charge, and the layer was put at the interface by hand. The potentials have no explicit long-range electrostatics. PET-MAD's energies favour large dipoles more than r²SCAN's do, so it probably exaggerates differences between layers. The slab's free faces can set its gap. The melt's height is fixed by an assumed volume for each oxide, which the added thickness mostly repeats.", "note": "This is one small glass. Its step scatters from glass to glass by 0.6 to 1.2 V, depending on the layer, so only the mean of many is a prediction. A state's shares are as the DFT code divides it among the atoms, and another division would give other shares.", "zero_of_the_shifts": "The blank only adds HfO₂ to HfO₂, which should shift nothing, yet its vacuum step lies 0.26 ± 0.05 V from that of the stack with no layer, for an unknown cause. So the zero of these shifts is unsure by about that much, and those from the blank were mostly more negative than the measured ones.", "threshold_shift_of_all_cells_V": {"mean": -0.305, "standard_error": 0.081, "cells": 128, "mean_from_the_stack_with_no_layer": -0.041}, "r2SCAN": {"vacuum_step_hafnia_less_silica_eV": -0.725, "slab_gap_eV": 4.447, "highest_filled_state_shares": {"O": 0.94, "Si": 0.01, "Hf": 0.01, "Al": 0.03, "Li": 0.01}, "lowest_empty_state_shares": {"O": 0.37, "Si": 0.0, "Hf": 0.63, "Al": 0.0, "Li": 0.0}, "threshold_shift_V": 0.271, "largest_force_left_eV_per_angstrom": 0.105, "dopants": {"Al": {"effective_coordination_number": 4.35, "oxygen_bond_angstrom": 1.815, "share_of_its_oxygens_on_Si": 0.48, "share_of_its_oxygens_on_Hf": 0.61}, "Li": {"effective_coordination_number": 2.73, "oxygen_bond_angstrom": 1.935, "share_of_its_oxygens_on_Si": 0.67, "share_of_its_oxygens_on_Hf": 0.33}}, "Si_O_Si_bridges": 40, "oxygens_on_one_Si": 16, "O_O_bonds": 0}, "structure_from_the_learned_potentials": {"cell_angstrom": [10.5, 10.5, 29.0], "elements": "O O Si Si Si O O O Si O O Si O O Si O Si O Si Si O O O O O Si O Si O O O O Si O Si Si O O Si O O O O Si O O O O O O Si O O Si O O O O O O Si O Si O Si Si O O O Si Si O O O O O O O Hf O O Hf O Hf O Hf Hf O Hf O Hf Hf O O Hf O O O Hf O O O O O O Hf O O Hf O O Hf O O Hf O Hf O Hf O Hf Hf Hf O Hf O Hf O O O Hf O O O O O O O O O Hf O O Hf Al O Li O O Al Al Li O O O Al Al O O O Al O", "tags": "111000111001100110111010000111100000001000100111101011110011111010111000221111211121221112211211222122211221112111112111122122111212121122111112111111111111111111", "positions_angstrom": [[1.808, 8.031, 11.322], [10.274, 1.417, 9.424], [1.001, 6.619, 11.183], [5.177, 0.056, 7.164], [10.236, 8.836, 7.55], [8.065, 0.122, 8.864], [5.528, 4.098, 10.832], [1.379, 0.225, 10.892], [5.809, 0.782, 12.931], [1.141, 4.42, 7.944], [4.697, 5.555, 5.984], [1.889, 3.644, 12.026], [7.128, 10.378, 13.1], [2.021, 5.082, 5.579], [1.091, 3.98, 6.378], [10.428, 5.73, 14.669], [6.961, 5.699, 13.524], [6.965, 6.523, 7.127], [9.43, 0.029, 9.71], [4.685, 3.882, 9.506], [1.054, 6.345, 9.596], [5.476, 10.496, 8.727], [8.145, 6.763, 9.56], [4.266, 1.364, 6.765], [8.49, 2.088, 7.135], [3.159, 6.142, 6.11], [2.283, 10.496, 5.794], [4.656, 0.643, 9.944], [9.705, 3.207, 15.419], [1.678, 2.789, 10.572], [8.432, 5.475, 16.285], [9.384, 10.019, 6.754], [2.674, 8.983, 6.308], [4.204, 9.258, 6.885], [2.622, 1.268, 6.778], [8.585, 3.684, 6.791], [8.774, 4.814, 7.971], [2.877, 6.382, 7.697], [1.383, 1.417, 9.747], [6.706, 0.15, 6.558], [2.934, 7.616, 5.426], [1.292, 8.655, 7.139], [7.989, 4.383, 14.017], [8.154, 0.487, 7.285], [1.854, 2.555, 6.199], [9.121, 0.11, 11.28], [3.238, 4.651, 9.557], [3.565, 9.934, 10.191], [4.378, 2.22, 9.491], [9.471, 7.399, 7.358], [5.685, 3.251, 17.395], [7.084, 4.106, 6.2], [7.896, 8.432, 11.565], [8.445, 9.673, 12.449], [5.324, 0.716, 11.412], [1.64, 5.286, 11.874], [10.009, 3.853, 5.944], [5.543, 4.683, 8.347], [4.159, 9.617, 16.227], [9.947, 6.776, 11.572], [8.39, 6.96, 11.14], [7.491, 5.94, 12.021], [2.433, 9.536, 11.295], [2.164, 1.002, 8.337], [9.264, 4.736, 15.087], [2.068, 5.464, 8.76], [5.487, 5.05, 13.518], [3.012, 9.694, 12.776], [4.943, 1.743, 17.249], [8.352, 6.4, 7.99], [6.032, 5.204, 6.874], [10.206, 9.215, 9.131], [9.361, 3.394, 21.93], [1.855, 10.255, 21.311], [1.682, 1.151, 14.615], [7.315, 3.33, 17.486], [5.093, 3.895, 18.802], [0.063, 6.021, 17.708], [3.298, 8.655, 21.76], [7.693, 7.05, 18.104], [7.618, 4.632, 19.93], [6.008, 0.147, 16.232], [9.94, 8.738, 23.574], [5.894, 3.824, 20.692], [1.886, 1.66, 23.236], [3.067, 1.618, 21.573], [0.967, 6.821, 16.047], [4.463, 1.377, 19.86], [3.508, 5.162, 17.697], [4.115, 3.437, 21.726], [8.672, 1.476, 21.725], [0.597, 0.139, 19.63], [9.85, 0.292, 18.023], [6.796, 4.811, 22.47], [5.866, 0.029, 20.622], [10.35, 8.64, 19.216], [9.752, 7.088, 21.689], [7.198, 7.801, 23.501], [5.923, 6.675, 22.549], [7.405, 0.506, 17.758], [9.866, 10.23, 21.434], [1.49, 3.61, 21.436], [1.967, 8.706, 23.39], [6.843, 2.01, 20.874], [9.502, 9.244, 13.548], [0.612, 6.981, 23.15], [1.709, 6.87, 21.451], [2.444, 0.053, 18.171], [6.079, 7.447, 19.487], [2.346, 5.235, 19.537], [1.878, 5.086, 23.459], [2.867, 10.18, 14.645], [9.101, 1.819, 13.266], [4.909, 4.269, 16.394], [8.832, 1.781, 16.968], [2.598, 5.637, 15.959], [8.706, 5.298, 21.691], [1.999, 1.778, 19.814], [0.952, 3.508, 19.385], [1.348, 8.782, 15.213], [0.965, 6.966, 19.428], [3.009, 5.231, 21.75], [0.498, 3.443, 23.13], [5.25, 9.327, 18.926], [8.368, 8.598, 22.096], [9.882, 1.478, 23.418], [8.513, 9.235, 18.103], [10.13, 5.216, 19.963], [6.2, 2.413, 13.055], [7.365, 10.391, 22.094], [3.505, 8.82, 18.018], [9.902, 5.269, 23.471], [10.054, 1.802, 20.17], [5.382, 8.446, 21.312], [7.407, 6.942, 21.08], [7.564, 9.171, 19.867], [3.928, 6.822, 22.811], [4.294, 0.079, 21.998], [2.522, 3.238, 17.944], [2.785, 8.307, 19.882], [8.759, 4.984, 18.298], [2.053, 7.437, 17.702], [5.027, 5.81, 20.706], [0.674, 10.328, 23.024], [3.344, 1.643, 18.45], [7.058, 8.922, 16.439], [9.956, 1.993, 11.698], [9.876, 3.291, 18.045], [4.916, 0.458, 14.247], [10.148, 9.471, 15.135], [0.089, 1.955, 14.283], [4.002, 4.862, 14.822], [7.242, 1.641, 15.454], [0.751, 3.035, 12.963], [9.483, 8.197, 16.259], [5.069, 3.739, 12.424], [7.743, 2.516, 13.999], [7.176, 6.891, 14.547], [3.381, 3.434, 12.616], [4.656, 6.854, 18.118], [7.835, 7.281, 16.145], [9.851, 0.669, 15.54]]}, "structure_after_r2SCAN": {"cell_angstrom": [10.5, 10.5, 29.0], "elements": "O O Si Si Si O O O Si O O Si O O Si O Si O Si Si O O O O O Si O Si O O O O Si O Si Si O O Si O O O O Si O O O O O O Si O O Si O O O O O O Si O Si O Si Si O O O Si Si O O O O O O O Hf O O Hf O Hf O Hf Hf O Hf O Hf Hf O O Hf O O O Hf O O O O O O Hf O O Hf O O Hf O O Hf O Hf O Hf O Hf Hf Hf O Hf O Hf O O O Hf O O O O O O O O O Hf O O Hf Al O Li O O Al Al Li O O O Al Al O O O Al O", "tags": "111000111001100110111010000111100000001000100111101011110011111010111000221111211121221112211211222122211221112111112111122122111212121122111112111111111111111111", "positions_angstrom": [[1.874, 8.078, 11.325], [10.294, 1.437, 9.352], [1.044, 6.683, 11.165], [5.177, 0.056, 7.164], [10.236, 8.836, 7.55], [8.065, 0.122, 8.864], [5.544, 4.197, 10.838], [1.372, 0.239, 10.864], [5.892, 0.934, 12.927], [1.141, 4.42, 7.944], [4.697, 5.555, 5.984], [1.935, 3.715, 12.002], [7.2, 10.514, 13.108], [2.021, 5.082, 5.579], [1.091, 3.98, 6.378], [10.492, 5.982, 14.729], [6.99, 5.895, 13.572], [6.965, 6.523, 7.127], [9.45, 0.064, 9.693], [4.698, 3.918, 9.526], [1.075, 6.382, 9.582], [5.476, 10.496, 8.727], [8.165, 6.791, 9.566], [4.266, 1.364, 6.765], [8.49, 2.088, 7.135], [3.159, 6.142, 6.11], [2.283, 10.496, 5.794], [4.71, 0.691, 9.962], [9.769, 3.454, 15.446], [1.673, 2.81, 10.575], [8.499, 5.749, 16.326], [9.384, 10.019, 6.754], [2.674, 8.983, 6.308], [4.204, 9.258, 6.885], [2.622, 1.268, 6.778], [8.585, 3.684, 6.791], [8.774, 4.814, 7.971], [2.877, 6.382, 7.697], [1.384, 1.441, 9.738], [6.706, 0.15, 6.558], [2.934, 7.616, 5.426], [1.292, 8.655, 7.139], [8.033, 4.612, 14.081], [8.154, 0.487, 7.285], [1.854, 2.555, 6.199], [9.156, 0.255, 11.264], [3.234, 4.655, 9.557], [3.615, 10.01, 10.263], [4.422, 2.26, 9.496], [9.471, 7.399, 7.358], [5.742, 3.569, 17.464], [7.084, 4.106, 6.2], [8.0, 8.56, 11.55], [8.512, 9.814, 12.448], [5.426, 0.808, 11.405], [1.698, 5.354, 11.839], [10.009, 3.853, 5.944], [5.543, 4.683, 8.347], [4.188, 9.941, 16.283], [9.99, 6.846, 11.56], [8.437, 7.065, 11.137], [7.514, 6.108, 12.062], [2.454, 9.602, 11.329], [2.164, 1.002, 8.337], [9.323, 4.989, 15.136], [2.068, 5.464, 8.76], [5.526, 5.21, 13.534], [2.972, 9.818, 12.824], [4.996, 2.07, 17.304], [8.352, 6.4, 7.99], [6.032, 5.204, 6.874], [10.206, 9.215, 9.131], [9.433, 3.745, 21.981], [1.927, 10.605, 21.362], [1.717, 1.367, 14.652], [7.37, 3.613, 17.543], [5.161, 4.228, 18.868], [0.116, 6.361, 17.769], [3.37, 9.006, 21.811], [7.741, 7.355, 18.14], [7.682, 4.974, 19.98], [6.051, 0.434, 16.291], [10.012, 9.089, 23.626], [5.972, 4.166, 20.76], [1.958, 2.01, 23.287], [3.139, 1.969, 21.624], [1.026, 7.108, 16.099], [4.529, 1.714, 19.909], [3.575, 5.498, 17.757], [4.187, 3.787, 21.777], [8.744, 1.826, 21.776], [0.668, 0.479, 19.68], [9.901, 0.631, 18.091], [6.868, 5.161, 22.522], [5.937, 0.37, 20.672], [10.419, 8.972, 19.26], [9.824, 7.439, 21.74], [7.27, 8.152, 23.552], [5.995, 7.025, 22.601], [7.465, 0.792, 17.783], [9.938, 10.58, 21.486], [1.562, 3.961, 21.488], [2.039, 9.057, 23.441], [6.913, 2.353, 20.92], [9.588, 9.446, 13.552], [0.684, 7.332, 23.201], [1.781, 7.221, 21.502], [2.505, 0.381, 18.247], [6.138, 7.776, 19.545], [2.416, 5.582, 19.582], [1.95, 5.436, 23.51], [2.912, 10.416, 14.671], [9.125, 2.031, 13.29], [4.99, 4.604, 16.462], [8.893, 2.085, 17.014], [2.667, 5.945, 16.009], [8.777, 5.649, 21.742], [2.069, 2.127, 19.867], [1.01, 3.84, 19.437], [1.392, 9.048, 15.262], [1.038, 7.301, 19.482], [3.081, 5.582, 21.802], [0.57, 3.794, 23.182], [5.319, 9.661, 18.961], [8.44, 8.948, 22.147], [9.954, 1.828, 23.469], [8.583, 9.542, 18.143], [10.195, 5.551, 20.017], [6.264, 2.571, 13.047], [7.437, 10.742, 22.145], [3.564, 9.143, 18.077], [9.974, 5.619, 23.522], [10.139, 2.155, 20.22], [5.454, 8.797, 21.364], [7.478, 7.295, 21.134], [7.634, 9.503, 19.904], [4.0, 7.172, 22.862], [4.365, 0.429, 22.049], [2.593, 3.572, 18.0], [2.846, 8.653, 19.936], [8.825, 5.308, 18.353], [2.12, 7.752, 17.745], [5.1, 6.163, 20.761], [0.746, 10.678, 23.075], [3.406, 1.977, 18.504], [7.1, 9.207, 16.454], [9.966, 2.16, 11.71], [9.944, 3.623, 18.076], [4.974, 0.641, 14.229], [10.193, 9.724, 15.152], [0.117, 2.163, 14.311], [4.092, 5.18, 14.904], [7.279, 1.912, 15.487], [0.794, 3.169, 12.962], [9.518, 8.47, 16.282], [5.112, 3.884, 12.447], [7.78, 2.743, 14.02], [7.18, 7.103, 14.588], [3.434, 3.497, 12.562], [4.716, 7.188, 18.178], [7.866, 7.559, 16.177], [9.875, 0.909, 15.572]]}, "run_times": ["melt and quench of 2 cells with the learned potential PET-MAD, 64 runs (162 atoms): 2,732 to 5,122 s each on 4 vCPUs (AMD EPYC, Intel Xeon).", "r²SCAN relaxation, 128 runs (162 atoms): 128 to 1,038 s each on 16 vCPUs (AMD EPYC, Intel Xeon).", "HSE06 single point, 4 runs (162 atoms): 562 to 957 s each on 16 vCPUs (AMD EPYC, Intel Xeon)."]}